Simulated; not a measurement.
{"formula": "CaZn3", "space_group": "R-3m", "property": "Bader charges", "method": {"name": "r²SCAN, with Bader's analysis of the density", "program": "our DFT code", "known_error": "In our tests on over 100 crystals, our DFT code's and VASP's mean charges of an element differed by 0.01 e in the median, and by about 0.3 e at most, in perchlorates, where our DFT code's match a calculation with all the electrons."}, "notes": ["Sites are numbered by element in the order of the structure's list, and are given only where an element's atoms differ by 0.05 e or more.", "A Bader charge is not an oxidation state: in a salt it's usually smaller, and in an alloy it also counts how the atoms share the space.", "Our own script averages the atoms' charges, and gives any maximum of the density on a bond between two like atoms of a non-metal or metalloid to those atoms.", "Electrons between the atoms, as in an electride, count as an atom's unless the density has a maximum there."], "structure": {"cell": {"a": 5.447, "c": 25.624}, "sites": [["Ca", "3a", 0, 0, 0], ["Ca", "6c", 0, 0, 0.143], ["Zn", "3b", 0, 0, 0.5], ["Zn", "6c", 0, 0, 0.3344], ["Zn", "18h", 0.1645, 0.8355, 0.2517]], "relaxed_in": "r²SCAN", "starting_structure": "a calculated one from the Alexandria database"}, "values": {"mean_charges_e": {"Ca": 1.32, "Zn": -0.44}, "charges_of_unlike_sites_e": {"Ca1": 1.36, "Ca2": 1.3, "Zn1": -0.6, "Zn2": -0.26, "Zn3": -0.47}, "mean_basin_volumes_Å3": {"Ca": 14.3, "Zn": 19.6}}, "ground_state": {"method": "r²SCAN", "program": "our DFT code", "energy_above_hull_meV_per_atom": 11, "magnetic_order": "none"}, "run_times": {"this_property": ["Our DFT code, r²SCAN single point with Bader charges (12 atoms, 500 k-points): 24 s on 4 vCPUs (AMD EPYC)."]}}